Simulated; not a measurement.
{"formula": "TbN", "space_group": "Fm-3m", "property": "the elastic constants, and the bulk, shear and Young's moduli", "method": {"name": "small strains, starting from the crystal as relaxed in r²SCAN+D3", "program": "our DFT code", "run_in": "r²SCAN+D3", "as_run": ["Our DFT code strained the relaxed crystal, in r²SCAN+D3."], "in_general": "The cell is strained slightly along each independent direction, its atoms are relaxed, and the elastic constants are read from the stresses, in the ground state's own method and magnetic order. The moduli are Hill's means for a dense polycrystal at 0 K. They say how a perfect crystal gives at first, and nothing of when it yields or breaks. Our DFT code, VASP or ABINIT gives the forces and stresses, and our own scripts fit the constants to them. Outside our DFT code they also relax the atoms, and they correct VASP's stress for its cutoff.", "caveats": ["Our PAW files hold the 4f electrons of Tb in the core, as those of a trivalent ion, so its 4f moments and levels are left out unless a method treats that shell by name."]}, "notes": ["Our DFT code strained the relaxed crystal, in r²SCAN+D3."], "structure": {"cell": {"a": 4.91}, "sites": [["Tb", "4a", 0, 0, 0], ["N", "4b", 0.5, 0.5, 0.5]], "relaxed_in": "r²SCAN+D3", "starting_structure": "a measured one from the Crystallography Open Database"}, "values": {"bulk_modulus_in_GPa": 175, "shear_modulus_in_GPa": 132, "Young's_modulus_in_GPa": 317}, "notes_on_the_results": {"notes": ["Elastic constants in GPa (atoms relaxed under strains of about 1%): C₁₁ = 365, C₁₂ = 80.4, C₄₄ = 126.", "A polycrystal, by Hill's mean: bulk modulus 175 GPa, shear modulus 132 GPa, Young's modulus 317 GPa, Poisson's ratio 0.20."]}, "run_times": {"this_calculation": ["Our DFT code, r²SCAN+D3 relaxation in a fixed cell for the elastic constants, 2 runs (2 atoms, 24×24×24 k-mesh, 1 step): 6 to 11 s each on 16 vCPUs."]}}